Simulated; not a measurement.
{"formula": "RuIr6Ga", "space_group": "P4/mmm", "property": "Bader charges", "method": {"name": "r²SCAN, with Bader's analysis of the density", "program": "our DFT code", "known_error": "In our tests on over 100 crystals, our DFT code's and VASP's mean charges of an element differed by 0.01 e in the median, and by about 0.3 e at most, in perchlorates, where our DFT code's match a calculation with all the electrons."}, "notes": ["Sites are numbered by element in the order of the structure's list, and are given only where an element's atoms differ by 0.05 e or more.", "A Bader charge is not an oxidation state: in a salt it's usually smaller, and in an alloy it also counts how the atoms share the space.", "Our own script averages the atoms' charges, and gives any maximum of the density on a bond between two like atoms of a non-metal or metalloid to those atoms.", "Electrons between the atoms, as in an electride, count as an atom's unless the density has a maximum there.", "The values leave out spin–orbit coupling."], "structure": {"cell": {"a": 3.832, "c": 7.686}, "sites": [["Ru", "1a", 0, 0, 0], ["Ir", "1c", 0.5, 0.5, 0], ["Ir", "1d", 0.5, 0.5, 0.5], ["Ir", "4i", 0, 0.5, 0.2444], ["Ga", "1b", 0, 0, 0.5]], "relaxed_in": "r²SCAN", "starting_structure": "a calculated one from the Alexandria database"}, "values": {"mean_charges_e": {"Ru": 0.45, "Ir": -0.23, "Ga": 0.93}, "charges_of_unlike_sites_e": {"Ir1": -0.12, "Ir2": -0.37, "Ir3": -0.22}, "mean_basin_volumes_Å3": {"Ru": 12.2, "Ir": 15.1, "Ga": 9.8}}, "ground_state": {"method": "r²SCAN", "program": "our DFT code", "energy_above_hull_meV_per_atom": 32, "magnetic_order": "none"}, "run_times": {"this_property": ["Our DFT code, r²SCAN single point with Bader charges (8 atoms, 810 k-points): 27 s on 4 vCPUs (AMD EPYC)."]}}